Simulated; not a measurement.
{"material": "amorphous Ge₈Se₅₂Te₄₀", "nominal_atomic_percent": {"Ge": 8.0, "Se": 52.0, "Te": 40.0}, "how_its_cells_were_made": "A learned potential (a NEP) cooled 6 melts of about 100 atoms (starting temperature 1200 K) at 0.7 K/ps, under 0.3 GPa, and another, PET-MAD, annealed them. VASP, in r²SCAN+rVV10 without spin, then relaxed each glass's atoms and volume at 0 K. The melts were cooled under a load, which was chosen to bring six trial glasses near their measured densities. So fast a quench leaves more disorder than a real glass has, and the composition may really crystallise or unmix.", "cell": "Number 6 of 6. One cell's values scatter about the glass's.", "atoms_in_the_cell": {"Ge": 8, "Se": 52, "Te": 40}, "structure": {"method": "A learned potential's quench, last relaxed in r²SCAN+rVV10 by our DFT code.", "cubic_cell_side_angstrom": 14.944, "positions_angstrom": {"Ge": [[1.84, 12.86, 6.91], [5.58, 10.07, 12.79], [13.6, 1.16, 1.87], [1.97, 3.76, 11.25], [4.39, 7.49, 7.25], [11.68, 14.66, 10.92], [5.46, 8.18, 10.03], [13.41, 4.63, 0.27]], "Se": [[12.17, 1.02, 12.86], [5.13, 6.9, 11.9], [1.28, 10.34, 1.55], [1.07, 10.58, 6.74], [3.46, 8.92, 8.89], [10.3, 13.74, 1.13], [11.8, 5.8, 14.05], [10.04, 4.32, 3.4], [1.62, 5.11, 2.01], [14.93, 3.16, 14.11], [11.22, 7.48, 2.62], [1.95, 4.34, 13.6], [5.7, 3.89, 13.79], [11.23, 8.56, 11.9], [5.64, 12.41, 13.17], [0.58, 14.15, 5.36], [12.51, 0.69, 8.92], [2.69, 0.52, 14.07], [4.12, 12.98, 6.26], [7.41, 12.07, 4.0], [4.6, 8.72, 5.28], [9.35, 3.95, 12.63], [0.19, 2.31, 10.68], [8.69, 4.17, 6.81], [4.01, 2.69, 10.63], [3.24, 5.39, 7.41], [5.33, 5.18, 3.95], [11.01, 12.88, 7.46], [8.58, 3.08, 4.67], [6.63, 10.17, 10.63], [12.72, 12.56, 10.94], [10.7, 11.86, 2.48], [0.69, 2.03, 2.71], [6.87, 8.37, 13.97], [8.6, 13.13, 14.58], [9.95, 5.95, 9.39], [0.06, 6.96, 7.44], [0.15, 10.12, 10.3], [12.47, 0.21, 3.77], [13.65, 7.67, 5.58], [4.95, 5.53, 1.62], [6.1, 9.3, 2.53], [1.28, 13.8, 9.03], [6.59, 7.19, 8.17], [14.24, 10.83, 8.24], [12.55, 10.75, 1.54], [5.98, 13.97, 9.6], [7.41, 14.59, 6.78], [6.42, 13.75, 1.7], [14.33, 14.11, 0.7], [12.08, 2.74, 0.97], [14.34, 5.83, 2.12]], "Te": [[8.89, 6.48, 2.16], [5.33, 1.2, 2.11], [6.82, 7.49, 4.27], [2.89, 11.33, 3.31], [1.78, 6.15, 10.15], [9.05, 14.88, 10.93], [2.06, 11.97, 10.63], [0.1, 3.32, 4.92], [9.07, 7.03, 11.46], [11.5, 2.97, 9.48], [7.05, 3.36, 11.65], [8.68, 13.04, 8.58], [14.87, 6.74, 12.2], [10.78, 10.68, 6.05], [3.91, 0.34, 11.87], [0.74, 2.51, 8.13], [10.3, 8.3, 8.04], [0.28, 14.7, 13.37], [3.13, 9.12, 12.82], [11.36, 6.69, 6.07], [11.93, 8.38, 0.32], [13.01, 7.68, 10.33], [9.71, 1.47, 13.43], [3.55, 2.92, 4.14], [12.39, 2.37, 5.07], [8.06, 9.64, 0.93], [4.64, 1.82, 6.4], [13.91, 4.58, 7.73], [4.98, 11.95, 8.49], [2.24, 13.99, 3.42], [8.97, 2.29, 8.66], [8.63, 14.24, 4.64], [1.72, 11.23, 14.11], [5.62, 4.24, 7.3], [3.07, 7.21, 1.51], [7.03, 2.9, 0.77], [4.59, 12.33, 0.63], [9.72, 11.2, 13.13], [8.06, 10.5, 5.94], [12.35, 11.85, 13.4]]}}, "density": {"method": "The volume that VASP's r²SCAN+rVV10 gave after the learned potential's quench.", "known_error": "It was about 4% under the measured density in 32 chalcogenide glasses and films.", "g_per_cm3": 4.87}, "thermal_conductivity": {"method": "Calculated by the harmonic theory of Allen and Feldman, in r²SCAN+rVV10 without spin, by our plane-wave PAW DFT code. That relaxed the cell's atoms again at its volume, to 0.003 eV/Å, and found its force constants by perturbation theory, at 300 eV and Γ. They were interpolated to 4×4×4 wavevectors. The long-ranged forces of the Born charges are left out in this cell, where the filled and empty levels at that k-point, which may be a defect's, lie within 0.5 eV, and the levels there are smeared by 0.05 eV. A mode's diffusivity sums its couplings to the others by the heat flux, and we gave that sum's delta function a Gaussian's standard deviation of 0.3 meV, which is four spacings of the lower half of the modes. The modes have Bose–Einstein statistics, and the structure is frozen at every temperature. Anharmonicity, the long free paths of sound waves, any electrons' heat and a film's interfaces are left out.", "known_error": "It usually reads low, and it failed its check on changes. For about 35 chalcogenide glasses and films at room temperature, it gave a median of about 0.75 of the measured value, and 0.6 to 1.15 for eight in ten. Most bulk selenides read about 0.7, as did Ge₂Sb₂Te₅, the best-measured film, while one laboratory's films and two Te-rich glasses mostly read high. It followed the changes among bulk Ge–Ga–Se glasses, but among like tellurides it did worse than assuming none. Other temperatures are unchecked, and many such glasses soften or crystallise below 600 K.", "at_300_k_w_per_m_k": 0.126, "along_x_y_and_z_at_300_k_w_per_m_k": [0.11, 0.126, 0.141], "by_temperature_w_per_m_k": {"100 K": 0.119, "150 K": 0.123, "200 K": 0.125, "250 K": 0.125, "300 K": 0.126, "400 K": 0.126, "500 K": 0.126, "600 K": 0.126}}, "run_times": ["r²SCAN+rVV10 relaxation, perturbation theory and Allen–Feldman sums in our DFT code (100 atoms): 2,966 s on 16 vCPUs (AMD EPYC)."]}